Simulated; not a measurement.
{"formula": "C16H10CdCl2N10S2", "space_group": "P-1", "property": "band gap under pressure", "method": {"name": "r²SCAN+rVV10, from cells of slightly less and more volume with the shape and atoms relaxed, at 0 K", "program": "dft", "known_error": "In our tests of r²SCAN on nine mostly stiff crystals without moments, the gap's dE/d ln V was on average 1.0 eV from the measured one and its dE/dP 7 meV per GPa, though a soft crystal's error per GPa can be many times that."}, "notes": ["Its molecules, chains or layers are only weakly bound to one another, so the modulus, and any slope per GPa, is rough.", "The remaining notes are on the crystal's structure and ground state.", "The gap in r²SCAN+rVV10 is typically 20 to 30% too narrow, by our tests."], "caution": "Some of these results are doubtful; see the notes after them.", "structure": {"cell": {"a": 5.709, "b": 7.663, "c": 12.187, "alpha": 107.05, "beta": 90.59, "gamma": 90.99}, "sites": [["Cd", "1a", 0, 0, 0], ["C", "2i", 0.0069, 0.1286, 0.2823], ["C", "2i", 0.0314, 0.394, 0.7127], ["C", "2i", 0.0689, 0.7914, 0.5085], ["C", "2i", 0.1655, 0.7196, 0.3127], ["C", "2i", 0.1673, 0.4044, 0.6207], ["C", "2i", 0.2198, 0.8158, 0.4258], ["C", "2i", 0.2993, 0.0348, 0.7726], ["C", "2i", 0.4993, 0.7625, 0.957], ["N", "2i", 0.1056, 0.9682, 0.8119], ["N", "2i", 0.1156, 0.8811, 0.626], ["N", "2i", 0.1226, 0.3149, 0.5122], ["N", "2i", 0.3125, 0.9855, 0.6601], ["N", "2i", 0.3229, 0.1848, 0.0708], ["H", "2i", 0.0789, 0.4727, 0.7996], ["H", "2i", 0.1696, 0.204, 0.287], ["H", "2i", 0.2774, 0.7309, 0.2438], ["H", "2i", 0.3736, 0.9035, 0.4479], ["H", "2i", 0.4309, 0.1201, 0.8283], ["S", "2i", 0.2532, 0.6905, 0.9972], ["Cl", "2i", 0.414, 0.547, 0.6488]], "relaxed_in": "r²SCAN+rVV10", "starting_structure": "a measured one from the Crystallography Open Database"}, "values": {"gap_slope_with_pressure_meV_per_GPa": -158, "gap_slope_with_log_volume_eV": 1.75, "least_direct_gap_slope_with_log_volume_eV": 0.87, "hydrostatic_bulk_modulus_GPa": 11.0}, "ground_state": {"method": "r²SCAN+rVV10", "program": "dft", "energy_above_hull_meV_per_atom": 308, "band_gap_eV": 2.86, "magnetic_order": "none"}, "notes_on_the_results": {"notes": ["With 2% less and more volume (steps of 0.02 in ln V), and the shape and atoms relaxed, the pressure changes by +0.24 and −0.20 GPa, which is a bulk modulus of 11.0 GPa. Each 1% of volume changes a by −0.02%, b by 0.96% and c by 0.04%, and the angles too.", "The r²SCAN+rVV10 gap changes by −34 meV when squeezed and by +36 meV when stretched, so dE/d ln V is 1.75 eV and dE/dP is −158.3 meV per GPa.", "The least direct gap changes by −15 meV when squeezed and by +20 meV when stretched, so its dE/d ln V is 0.87 eV and its dE/dP is −79.1 meV per GPa.", "A slope of under 1 eV in the volume is within the method's error, so even its sign is unsure.", "The remaining notes are on the crystal's structure and ground state.", "Its volume ends 5% smaller than in the measured structure from which it began. The calculation leaves out thermal and zero-point expansion."]}, "run_times": {"this_property": ["r²SCAN+rVV10 relaxation in a fixed cell, 11 runs (41 atoms, 90 k-points): from 22 s (1 step) to 1.8 min (12 steps) on 16 vCPUs (AMD EPYC), summing to 14 min.", "r²SCAN+rVV10 single point with band energies, 3 runs (41 atoms, 24 k-points): from 14 s (bands at 42 k-points) to 15 s (bands at 45 k-points) on 16 vCPUs (AMD EPYC), summing to 44 s.", "Together these used 3.9 vCPU-hours."]}}